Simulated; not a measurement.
{"formula": "ScNi2B4", "space_group": "Immm", "property": "magnetic ground state among collinear orders", "method": {"name": "r²SCAN", "program": "dft", "known_error": "On metals of V to Ni other than oxides and halides in our tests, it told rightly whether a magnet has a net moment or is an antiferromagnet in 82 of 96, made strong magnets' net moments 14% too large on average, and gave moments to 13 of 22 that have no magnetic order. Its competing phases and elements may have used any of our builds. Put on one zero, their energies agreed within 0.13 meV per atom in nine of ten, but about one magnetic run in fifty ended in another state."}, "notes": ["The moments are spins alone, and a site's is that within a sphere whose radius is about 0.4 of its atom's shortest bond.", "The polarisation is averaged over about 0.1 eV.", "This is the lowest state found from seven collinear starts."], "caution": "Some of these results are doubtful; see the notes after them.", "structure": {"cell": {"a": 3.031, "b": 3.252, "c": 12.468}, "sites": [["Sc", "2a", 0, 0, 0], ["Ni", "4j", 0.5, 0, 0.1905], ["B", "4i", 0, 0, 0.4244], ["B", "4j", 0.5, 0, 0.3528]], "relaxed_in": "r²SCAN", "starting_structure": "a calculated one from the Alexandria database"}, "values": {"magnetic_order": "ferromagnetic", "kind_of_order_is_decided_in_this_method": false, "net_moment_μB_per_formula_unit": 0.19, "magnetisation_T": 0.036, "site_moments_μB": {"Ni": 0.07}, "spin_polarisation_at_fermi_level_percent": 11}, "ground_state": {"method": "r²SCAN", "program": "dft", "energy_above_hull_meV_per_atom": 95}, "notes_on_the_results": {"notes": ["Its moments are too faint for the states to be ranked, so the kind of order isn't decided.", "DFT often gives a metal weak moments that the real one lacks, so this one's may not be real."]}}